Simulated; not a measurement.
{"formula": "Ca2Pd2Au", "space_group": "Immm", "property": "relaxed structure and formation energy", "method": {"name": "r²SCAN", "program": "dft", "known_error": "On alloys and other crystals with few anions or none in our tests, it missed measured formation enthalpies by 0.05 eV per atom and volumes by 1.5% on average. Its competing phases and elements may have used one too. Put on one zero, their energies agreed within 0.13 meV per atom in nine of ten, but about one magnetic run in fifty ended in another state."}, "notes": ["A learned potential took the relaxation's first steps, and DFT finished it. No distortion of lower symmetry was looked for, except any that an order of spins or orbitals brings, so the crystal may be unstable against one.", "The values with spin–orbit coupling rest on a further run, with no atom moved. All the others leave it out.", "The hull is built from a list of measured and predicted phases of these elements, in the same method. Most of those were relaxed by a learned potential and then loosely by DFT, which in a few left the potential's cell as it was.", "In our tests the cohesive energies of 22 transition metals missed by 0.4 eV per atom on average, and a compound carries its elements' errors in proportion.", "The states at the Fermi level are averaged over about 0.1 eV.", "The formation energy is relative to fcc Ca, fcc Pd (ferromagnetic in r²SCAN, unlike the real metal; the moments lower that metal by about 10 meV per Pd atom) and fcc Au.", "Our list of phases has no other structure of this formula, so none was compared."], "structure": {"cell": {"a": 4.546, "b": 5.673, "c": 8.355}, "sites": [["Ca", "4i", 0, 0, 0.2984], ["Pd", "4g", 0, 0.2659, 0], ["Au", "2b", 0, 0.5, 0.5]], "relaxed_in": "r²SCAN", "before_relaxation": {"source": "a guess, made by putting other elements into another crystal's structure, and relaxing or resizing it with learned potentials", "space_group": "Immm", "cell": {"a": 4.486, "b": 5.751, "c": 8.388}, "sites": [["Ca", "4i", 0, 0, 0.2987], ["Pd", "4g", 0, 0.2678, 0], ["Au", "2b", 0, 0.5, 0.5]]}}, "values": {"formation_energy_eV_per_atom": -0.763, "energy_above_hull_meV_per_atom": 7, "cohesive_energy_eV_per_atom": 3.92, "band_gap_eV": 0.0, "states_at_fermi_level_per_eV_per_atom": 0.3, "unenhanced_sommerfeld_coefficient_mJ_per_K2_per_mol_of_atoms": 0.7, "density_g_per_cm3": 7.55, "volume_Å3_per_atom": 21.55, "magnetic_order": "none", "formation_energy_with_spin_orbit_eV_per_atom": -0.762, "band_gap_with_spin_orbit_eV": 0.0, "states_at_fermi_level_with_spin_orbit_per_eV_per_atom": 0.31, "dimensions_of_bonding": 3, "is_polar": false, "nearest_neighbours_Å": {"Pd–Pd": 2.66, "Pd–Au": 2.73, "Ca–Pd": 2.91}, "neighbours": {"Ca": "6 Pd (2 at 2.91 and 4 at 3.13 Å), 4 Au (2 at 3.30 and 2 at 3.37 Å) and 1 Ca at 3.37 Å", "Pd": "2 Pd at 2.66 and 3.02 Å, 2 Au at 2.73 Å and 6 Ca (2 at 2.91 and 4 at 3.13 Å)", "Au": "4 Pd at 2.73 Å and 8 Ca (4 at 3.30 and 4 at 3.37 Å) [distorted icosahedron]"}, "lowest_mixture_of_other_formulas": [{"formula": "CaPd2", "space_group": "Fd-3m", "share_of_atoms": 0.6, "formation_energy_eV_per_atom": -0.716, "structure_is_from": "the Materials Project"}, {"formula": "CaAu", "space_group": "P2_1/m", "share_of_atoms": 0.4, "formation_energy_eV_per_atom": -0.853, "structure_is_by_analogy": true}], "energy_above_that_mixture_meV_per_atom": 7}, "notes_on_the_results": {"notes": ["The relaxed crystal is itself among the listed phases, one built by analogy with a form of Ca₂Pd₂Ag.", "No lower state came from starting with parallel spins."]}, "run_times": {"relaxation_and_ground_state": ["The learned potential PET-MAD, first guess at the structure, which DFT may not use (5 atoms): 13 s on 4 vCPUs (AMD EPYC).", "r²SCAN single point, 5 runs (5 atoms): from 8 s (384 k-points, light settings) to 18 s (864 k-points) on 4 vCPUs (AMD EPYC), summing to 61 s.", "r²SCAN relaxation (5 atoms, 384 k-points, 6 steps): 17 s on 4 vCPUs (AMD EPYC).", "r²SCAN relaxation (5 atoms, 864 k-points, 4 steps): 11 s on 16 vCPUs (AMD EPYC).", "r²SCAN single point with band energies (5 atoms, 576 k-points, bands at 322 k-points): 26 s on 4 vCPUs (AMD EPYC).", "r²SCAN single point with density of states (5 atoms, 256 k-points, 2,048-point k-mesh for the density of states): 14 s on 4 vCPUs (AMD EPYC).", "r²SCAN+SOC single point with density of states (5 atoms, 256 k-points, 2,048-point k-mesh for the density of states): 21 s on 16 vCPUs (AMD EPYC).", "Together these used 17 vCPU-minutes."]}}